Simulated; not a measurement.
{"formula": "NiTiO3", "space_group": "R-3", "property": "the optical frequencies, with the atoms that move in each", "method": {"name": "lattice dynamics at Γ, starting from the crystal as relaxed in r²SCANh", "program": "our DFT code", "run_in": "r²SCANh", "as_run": ["Our DFT code calculated the vibrations at Γ from displacements in r²SCANh, for the relaxed crystal, in its magnetic order. The force constants come from a coarser k-mesh than usual, on which soft polar vibrations come out too soft."], "in_general": "The harmonic frequencies at the zone centre of the primitive cell are calculated in the ground state's own method and magnetic order, for a metal or an insulator. They leave out the longitudinal shift, anharmonicity and the rest of the zone, so they can't show that a crystal is stable. Against 15 or more crystals' measurements, r²SCAN's and HSE06's highest frequency was typically 2 or 3% off, more if soft. Our DFT code gives the force constants, or VASP the forces on displaced atoms, from which our own scripts take them. The scripts impose the crystal's symmetry and the acoustic sum rule, and find the modes."}, "notes": ["Our DFT code calculated the vibrations at Γ from displacements in r²SCANh, for the relaxed crystal, in its magnetic order. The force constants come from a coarser k-mesh than usual, on which soft polar vibrations come out too soft."], "values": {"lowest_optical_vibration_at_Γ_in_cm⁻¹": 197, "highest_vibration_at_Γ_without_the_longitudinal_shift_in_cm⁻¹": 721}, "structure": {"cell": {"a": 5.015, "c": 13.734}, "sites": [["Ni", "6c", 0, 0, 0.1502], ["Ti", "6c", 0, 0, 0.3564], ["O", "18f", 0.0157, 0.7009, 0.2532]], "relaxed_in": "r²SCANh", "starting_structure": "a measured one from the Crystallography Open Database"}, "notes_on_the_results": {"notes": ["Optical vibrations at Γ in cm⁻¹, each with the element that has the largest share of its kinetic energy: 197 (81% Ni), 235 (×2, 91% Ni), 240 (×2, 47% Ni), 250 (80% Ti), 287 (55% Ni), 298 (×2, 95% O), 313 (×2, 80% O), 345 (×2, 51% Ti), 380 (58% O), 400 (99% O), 437 (×2, 94% O), 472 (×2, 72% O), 484 (98% O), 501 (73% O), 552 (×2, 87% O), 624 (×2, 86% O), 700 (96% O), 721 (98% O). In a polar crystal these are the transverse frequencies.", "Each element's frequency in cm⁻¹, if one of its atoms moved in every primitive cell, all in step, with the other atoms held, as a root mean square over sites and directions: Ni 230, Ti 347 and O 471. The root mean square of all the frequencies at Γ, with the three acoustic ones as zero, is 410 cm⁻¹."]}, "run_times": {"this_calculation": ["Our DFT code, r²SCANh finite-difference Γ-point phonons with their ground state (20 atoms, 25 k-points, spin-polarised): 55 min on 16 vCPUs (Intel Xeon)."]}}